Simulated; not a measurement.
{"formula": "Ba2P2TeO9", "space_group": "P-1", "property": "point defect", "of": {"defect": "interstitial O"}, "method": {"name": "HSE06 supercell at one k-point, with the atoms held where r²SCAN left them after a search in PBEsol, and corrected for its size", "program": "VASP 6.6.1, with our DFT code for the band gap and the permittivities, and pydefect 0.10.1 for the correction"}, "notes": ["Charges from 0 to −2 were calculated, in a supercell of 84 atoms whose images lie 10.3 Å apart. There, at one mean-value k-point, away from Γ, VASP relaxed nine defect structures with PBEsol, and then, with r²SCAN, the best at each charge that the defect held. A relaxation stops, often at its first step in the second functional, once it is predicted to gain under 4 meV more in the first or 8 meV in the second, and that gain is counted. One that runs out of steps may have up to 50 meV left. The size correction (after Kumagai and Oba) uses a static permittivity of 8.0 to 15.3 by axis.", "Only its likeliest places were calculated, so a lower one may have been missed. Only the nearest neighbours are listed, so longer bonds may be left out.", "The remaining notes are on the crystal's structure and ground state.", "The gap in r²SCAN is typically 20 to 30% too narrow, by our tests."], "caution": "Some of these results are doubtful; see the notes after them.", "values": {"host_band_gap_eV": 5.16, "stable_charges": [0, -2], "further_charges_may_be_stable": true, "transition_levels": [{"charges": "0/-2", "above_valence_band_eV": 2.68, "below_conduction_band_eV": 2.48}]}, "structure": {"cell": {"a": 6.955, "b": 7.407, "c": 8.934, "alpha": 76.84, "beta": 80.1, "gamma": 75.66}, "sites": [["Ba", "2i", 0.1027, 0.3834, 0.2434], ["Ba", "2i", 0.3673, 0.8052, 0.4173], ["P", "2i", 0.1381, 0.1213, 0.6463], ["P", "2i", 0.3775, 0.5193, 0.8172], ["Te", "2i", 0.3525, 0.8883, 0.9555], ["O", "2i", 0.0366, 0.7083, 0.3494], ["O", "2i", 0.0687, 0.9352, 0.6745], ["O", "2i", 0.199, 0.5261, 0.94], ["O", "2i", 0.2767, 0.1104, 0.7763], ["O", "2i", 0.2799, 0.149, 0.4942], ["O", "2i", 0.3302, 0.5211, 0.6568], ["O", "2i", 0.3792, 0.0726, 0.0998], ["O", "2i", 0.4476, 0.6544, 0.1439], ["O", "2i", 0.4688, 0.6999, 0.8051]], "relaxed_in": "r²SCAN", "starting_structure": "a calculated one from the Materials Project"}, "ground_state": {"method": "r²SCAN", "program": "our DFT code", "energy_above_hull_meV_per_atom": 0, "magnetic_order": "none"}, "notes_on_the_results": {"notes": ["VASP then ran HSE06 on four of the defect's structures and on the perfect cell, with the atoms held. Those are the states that were stable in r²SCAN or might become so, and the hybrid hasn't tested any other charge. The valence-band top is the perfect cell's highest level, moved by r²SCAN's step from its k-point to the true top, and the gap of 5.2 eV is HSE06's by our DFT code. These values leave out spin–orbit coupling, which narrows the ground state's gap by 0.03 eV.", "As the Fermi level rises through the gap, the defect's charge goes from 0 to −2. (0/−2) lies 2.68 eV above the valence-band top and 2.48 eV below the conduction-band bottom. It takes more than one electron at once (negative U), and there the charge −1 lies 0.52 eV higher. No positive state was found to be stable in the gap.", "Counting from the valence-band top, the study from r²SCAN's energies, in the same gap, has (0/−2) at 2.69 eV.", "At a charge of −2, it has 1 Te at 1.79 Å. At a charge of 0, it has 1 Te at 1.79 Å.", "No run was made at a positive charge, since the search stops where PBEsol shows no level of the defect's own for more holes, so such a state isn't ruled out.", "HSE06 often makes so wide a gap too narrow, by a few tenths of an eV or, in the widest, by over 2 eV, so levels may lie further from one edge or both than is given, and one just inside the true gap may be missed."], "on_the_method": {"known_error": "This sort of defect wasn't checked systematically, but donors' levels deeper than 0.1 eV were 0.3 eV from measured ones on average, and anion vacancies' 0.5 eV."}}, "run_times": {"this_property": ["Our DFT code, r²SCAN single point (28 atoms, 24 k-points): 24 s on 4 vCPUs (AMD EPYC).", "Our DFT code, HSE06 single point with band energies (28 atoms, 18 k-points, bands at 3 k-points): 4.6 min on 16 vCPUs (AMD EPYC).", "Our DFT code, r²SCAN single point with band energies (28 atoms, 48 k-points, bands at 4 k-points): 13 s on 16 vCPUs (AMD EPYC).", "Our DFT code, r²SCAN DFPT Γ-point phonons, permittivity and Born charges with their ground state (28 atoms, 24 k-points, further k-points of its own for the field's response): 83 s on 16 vCPUs (AMD EPYC).", "pydefect, finite-size charge corrections, 14 runs: 2 to 5 s each on 4 vCPUs, summing to 37 s.", "Its runs, timed or not, include those on the perfect crystal, and the semilocal search for the defect's structures."]}}